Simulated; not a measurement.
{"material": "amorphous SiZrO₄ on monolayer MoTe₂", "family": "amorphous insulators on monolayer channels", "design": {"channel": "MoTe2", "host": "Zr", "guest": "Si", "share": 0.5, "nitrogen": 0}, "what": "one periodic stack of amorphous SiZrO₄ and monolayer MoTe₂, with two interfaces", "formula": "Mo12Zr24H8O100Si24Te24", "method": "A stack is periodic, with one perfect trigonal prismatic sheet of 12 formula units between the two faces of a film of the insulator. The film was melted and quenched alone by the learned potential PET-MAD, with every mass set to 25 u, and four hydrogens on each face, which extra anions balance (two H₂O in an oxide). Restraints kept it within 21 Å, the anions apart, and each hydrogen on an anion near its face. That potential, with D3's dispersion, laid the sheet on the film and set the stack's height. Then r²SCAN+rVV10 relaxed its atoms for up to about eight steps at Γ, and r²SCAN at one other k-point lined up the sheet and the film's middle by the potentials at their atoms. The insulator's edges are medians over 6 cells of the glass alone, which PET-MAD quenched and r²SCAN relaxed. They are from PBE0 with 1/ε∞ of exact exchange, in one snapshot of PET-MAD's zero-point and 300 K vibrations. The sheet is cut from the 2H crystal, as r²SCAN+rVV10 relaxes that. Its edges are the free sheet's in HSE06, each moved as spin–orbit coupling moves r²SCAN's. The code is our DFT code, but for the crystal, the spin–orbit shifts and the glass's ε∞, which are VASP's.", "check_against_measurements": {"summary": "This method failed its check, against 20 barriers for holes by photoemission on MoS₂ and WS₂ of one or more layers. A change of insulator was 1.31 eV off (root mean square), where 0.5 was allowed and predicting no change gives 1.28. The values were 1.0 eV off, and the worst, one each of TiO₂ and ZnO, 2.5 eV. Three changes of channel on silica were 0.95 eV off, against 0.57. Six conduction edges by internal photoemission were from 0.4 eV too low to 1.4 eV too high. These figures are from before hydrogen was tethered to the anions in the melt. The channel's gap, which the barrier for electrons subtracts, is unchecked, as are the density, the permittivity and the bonds.", "properties": {}}, "caveats": ["The barriers rest on the dipoles of the film's faces, which the potential and the assumed amount of hydrogen set, and the standard errors leave that out. The potential feels no long-range field, and nothing keeps a film unpolarised. So a stack's barriers are for the film's middle, between faces whose own can differ by 2 eV. An insulator that is grown on a sheet may meet it quite differently, and its screening of the sheet's gap isn't included.", "A stack has a gap if r²SCAN gives it over 0.3 eV at its one k-point. The others are averaged in, and the mean is unsound if they are the majority.", "By our own rule, a cell is partly crystallised if its cations' strongest Bragg peak is over half a perfect crystal's. Glassy ones have 0.15 to 0.4 of it, and some lie between.", "The hybrid's gaps of these glasses can miss those of real films by about 2 eV either way. Silica's is 9.9 eV against a measured 8.9 (Afanas'ev and Stesmans, 2000).", "The quick quench leaves defects in some films, such as molecules of water, or silicon with under four anions."], "against_photoemission": "This very pair wasn't compared. In the check's SiO₂ on multilayer MoTe₂, the insulator's conduction edge over the channel's valence edge is 0.28 eV below one group's measured value. This design may miss by another amount.", "this_stack": {"electron_barrier_ev": 1.906, "hole_barrier_ev": 4.03, "r2scan_gap_at_one_k_point_ev": 1.53}, "mean_of_all_stacks": {"electron_barrier_ev": 1.732, "hole_barrier_ev": 4.203, "percent_with_a_gap": 100.0}, "partly_crystallised": false, "strongest_bragg_peak_of_the_cations": 0.198, "closest_pair_across_without_hydrogen": {"atoms": "Te–O", "angstrom": 3.13}, "hydrogens_on_no_anion": 0, "oxygens_with_two_or_more_hydrogens": 0, "silicons_with_under_four_anions": 0, "quench_ps": 13.8, "structure_from_learned_potential": {"lattice_angstrom": [[12.271, 0.0, 0.0], [-6.135, 10.627, 0.0], [0.0, 0.0, 28.598]], "sites_fractional": [["Mo", 0.1634, 0.6596, 0.0566], ["Te", 0.8297, 0.3242, 0.9944], ["Te", 0.8298, 0.3275, 0.1207], ["Mo", 0.3297, 0.9936, 0.058], ["Te", 0.9963, 0.6598, 0.9938], ["Te", 0.994, 0.6565, 0.1178], ["Mo", 0.1656, 0.1606, 0.0585], ["Te", 0.83, 0.8275, 0.9947], ["Te", 0.8322, 0.8265, 0.1211], ["Mo", 0.3307, 0.4943, 0.0578], ["Te", 0.9984, 0.1604, 0.997], ["Te", 0.9973, 0.161, 0.121], ["Mo", 0.4978, 0.8273, 0.0583], ["Te", 0.1642, 0.493, 0.9943], ["Te", 0.1639, 0.495, 0.1203], ["Mo", 0.4973, 0.3288, 0.0585], ["Te", 0.1644, 0.9943, 0.9948], ["Te", 0.1625, 0.9919, 0.1208], ["Mo", 0.6655, 0.6612, 0.058], ["Te", 0.3312, 0.3275, 0.9951], ["Te", 0.3306, 0.3282, 0.1211], ["Mo", 0.83, 0.9925, 0.0588], ["Te", 0.4986, 0.6611, 0.9953], ["Te", 0.498, 0.6605, 0.1205], ["Mo", 0.6642, 0.1599, 0.0583], ["Te", 0.3317, 0.8276, 0.995], ["Te", 0.3287, 0.826, 0.1202], ["Mo", 0.8281, 0.4909, 0.0562], ["Te", 0.4974, 0.1625, 0.9964], ["Te", 0.4967, 0.1602, 0.1209], ["Mo", 0.9968, 0.8271, 0.057], ["Te", 0.6619, 0.4936, 0.9944], ["Te", 0.6657, 0.4941, 0.1205], ["Mo", 0.9971, 0.3284, 0.0581], ["Te", 0.6644, 0.993, 0.9957], ["Te", 0.6637, 0.9935, 0.1213], ["O", 0.4272, 0.2742, 0.8034], ["Zr", 0.0668, 0.953, 0.7441], ["Si", 0.5559, 0.8441, 0.4405], ["Zr", 0.7584, 0.9925, 0.8415], ["Si", 0.4105, 0.7816, 0.3556], ["Si", 0.7722, 0.7257, 0.7251], ["O", 0.7417, 0.8164, 0.8424], ["Si", 0.0659, 0.8153, 0.2646], ["O", 0.7196, 0.5191, 0.5774], ["Zr", 0.6619, 0.5222, 0.6396], ["O", 0.5022, 0.4807, 0.3877], ["O", 0.2831, 0.6713, 0.3835], ["O", 0.8168, 0.0027, 0.4003], ["Zr", 0.8726, 0.5331, 0.5522], ["O", 0.4048, 0.2334, 0.712], ["O", 0.301, 0.0662, 0.6068], ["O", 0.5097, 0.8849, 0.3926], ["Zr", 0.1784, 0.7401, 0.5642], ["O", 0.6573, 0.426, 0.7804], ["O", 0.3898, 0.1527, 0.5205], ["O", 0.4292, 0.7716, 0.471], ["O", 0.15, 0.817, 0.6225], ["O", 0.3059, 0.6877, 0.5785], ["O", 0.0218, 0.3433, 0.7181], ["Si", 0.8821, 0.8382, 0.3184], ["Zr", 0.2622, 0.6284, 0.4575], ["Si", 0.3654, 0.4343, 0.507], ["O", 0.7812, 0.8028, 0.5476], ["O", 0.9851, 0.7246, 0.5319], ["O", 0.7722, 0.6056, 0.6991], ["O", 0.6015, 0.7463, 0.4227], ["Zr", 0.6672, 0.2445, 0.62], ["O", 0.9771, 0.8986, 0.8078], ["O", 0.0677, 0.7659, 0.2115], ["O", 0.5296, 0.31, 0.631], ["O", 0.9028, 0.574, 0.3959], ["O", 0.2962, 0.4986, 0.4797], ["Zr", 0.0879, 0.6156, 0.3662], ["O", 0.863, 0.7017, 0.8679], ["O", 0.808, 0.3471, 0.5734], ["Zr", 0.585, 0.657, 0.3649], ["Si", 0.3994, 0.1713, 0.7629], ["Si", 0.8155, 0.0388, 0.4548], ["O", 0.4738, 0.7058, 0.3325], ["O", 0.8655, 0.1857, 0.462], ["O", 0.4124, 0.6358, 0.6467], ["Si", 0.4697, 0.959, 0.675], ["O", 0.7457, 0.4028, 0.6661], ["O", 0.1157, 0.5915, 0.7043], ["O", 0.5447, 0.5155, 0.8408], ["O", 0.2656, 0.4781, 0.7072], ["O", 0.1541, 0.6782, 0.4945], ["O", 0.7785, 0.6889, 0.78], ["Zr", 0.1132, 0.1243, 0.6178], ["O", 0.382, 0.6049, 0.8872], ["O", 0.8223, 0.1862, 0.6193], ["O", 0.3772, 0.4715, 0.5625], ["O", 0.4158, 0.26, 0.4377], ["Zr", 0.9474, 0.8914, 0.5178], ["Si", 0.7687, 0.4355, 0.3914], ["O", 0.4803, 0.4734, 0.7536], ["O", 0.2172, 0.7128, 0.7805], ["O", 0.6666, 0.9587, 0.469], ["O", 0.9843, 0.8471, 0.3552], ["O", 0.3637, 0.8519, 0.3206], ["Si", 0.8477, 0.7783, 0.8244], ["O", 0.0616, 0.6997, 0.2986], ["O", 0.1209, 0.8098, 0.7352], ["O", 0.472, 0.4615, 0.6639], ["O", 0.8825, 0.4951, 0.4847], ["Zr", 0.6578, 0.1048, 0.748], ["O", 0.2643, 0.0392, 0.7691], ["O", 0.1413, 0.0043, 0.6715], ["O", 0.6428, 0.7244, 0.7161], ["O", 0.2786, 0.2822, 0.5038], ["O", 0.1164, 0.2818, 0.5943], ["O", 0.9177, 0.1963, 0.3441], ["O", 0.5548, 0.7683, 0.5748], ["O", 0.0546, 0.0924, 0.3805], ["O", 0.7744, 0.2442, 0.266], ["O", 0.1331, 0.4597, 0.6382], ["O", 0.8666, 0.0921, 0.8904], ["O", 0.4999, 0.4723, 0.4811], ["O", 0.7558, 0.9366, 0.6159], ["O", 0.5139, 0.0288, 0.9041], ["Zr", 0.3195, 0.8981, 0.7641], ["Zr", 0.9541, 0.1621, 0.7295], ["O", 0.2715, 0.0263, 0.3718], ["O", 0.4698, 0.8735, 0.6335], ["O", 0.8138, 0.3328, 0.4049], ["O", 0.8278, 0.0862, 0.7827], ["Si", 0.8155, 0.0643, 0.6445], ["Zr", 0.293, 0.4413, 0.623], ["O", 0.0801, 0.5052, 0.4234], ["Zr", 0.1053, 0.9694, 0.4027], ["O", 0.4777, 0.9084, 0.7276], ["Zr", 0.0032, 0.6844, 0.4578], ["Si", 0.0951, 0.6665, 0.7475], ["O", 0.4977, 0.1579, 0.2983], ["O", 0.0258, 0.3813, 0.5224], ["O", 0.7424, 0.7215, 0.3295], ["Zr", 0.3441, 0.0045, 0.317], ["O", 0.4576, 0.6749, 0.7847], ["O", 0.7679, 0.2806, 0.7462], ["Si", 0.3861, 0.0613, 0.5613], ["O", 0.9356, 0.8167, 0.268], ["Si", 0.5192, 0.4096, 0.4328], ["O", 0.683, 0.6904, 0.626], ["O", 0.2857, 0.2687, 0.6417], ["Si", 0.5304, 0.4259, 0.7967], ["O", 0.9627, 0.1036, 0.6586], ["O", 0.6624, 0.4326, 0.4266], ["Zr", 0.5248, 0.6692, 0.8437], ["O", 0.1963, 0.9411, 0.2737], ["O", 0.1903, 0.0577, 0.4648], ["O", 0.129, 0.7674, 0.407], ["O", 0.7298, 0.3911, 0.3382], ["O", 0.6317, 0.0567, 0.8216], ["Zr", 0.4584, 0.6006, 0.7215], ["Zr", 0.7886, 0.4538, 0.7356], ["Si", 0.3151, 0.1832, 0.4804], ["O", 0.3136, 0.9156, 0.5466], ["Zr", 0.9884, 0.3626, 0.5872], ["Zr", 0.9367, 0.367, 0.4614], ["O", 0.9742, 0.8308, 0.4533], ["O", 0.5295, 0.1182, 0.5804], ["Zr", 0.8477, 0.3087, 0.3275], ["O", 0.8968, 0.8575, 0.714], ["Si", 0.6943, 0.7971, 0.5905], ["O", 0.4923, 0.1127, 0.7631], ["Si", 0.5121, 0.9603, 0.8551], ["O", 0.0806, 0.1226, 0.7469], ["O", 0.767, 0.059, 0.6983], ["O", 0.9534, 0.5755, 0.7653], ["O", 0.0026, 0.4722, 0.3215], ["O", 0.0578, 0.0073, 0.5676], ["Si", 0.4357, 0.7413, 0.607], ["Si", 0.4222, 0.3071, 0.6641], ["Si", 0.2246, 0.9529, 0.6452], ["O", 0.334, 0.9555, 0.6812], ["O", 0.9025, 0.003, 0.4855], ["O", 0.8791, 0.9694, 0.3165], ["O", 0.5672, 0.8652, 0.8659], ["Si", 0.9226, 0.0723, 0.3593], ["O", 0.3815, 0.9099, 0.8294], ["O", 0.0257, 0.5541, 0.5854], ["O", 0.5873, 0.1031, 0.6744], ["Si", 0.1338, 0.4716, 0.6953], ["H", 0.1492, 0.7811, 0.2018], ["H", 0.015, 0.6175, 0.2838], ["H", 0.5576, 0.2394, 0.3111], ["H", 0.6898, 0.2175, 0.2561], ["H", 0.4683, 0.0736, 0.9031], ["H", 0.9265, 0.1301, 0.9154], ["H", 0.8957, 0.6475, 0.8599], ["H", 0.3191, 0.6296, 0.8861]]}, "structure_after_r2scan": {"lattice_angstrom": [[12.271, 0.0, 0.0], [-6.135, 10.627, 0.0], [0.0, 0.0, 28.598]], "sites_fractional": [["Mo", 0.1776, 0.6565, 0.0543], ["Te", 0.8277, 0.3215, 0.9888], ["Te", 0.8284, 0.3246, 0.1208], ["Mo", 0.3126, 0.9751, 0.0552], ["Te", 0.9944, 0.6568, 0.997], ["Te", 0.9923, 0.6538, 0.1098], ["Mo", 0.1803, 0.1585, 0.0553], ["Te", 0.8288, 0.8254, 0.9894], ["Te", 0.8311, 0.8235, 0.1216], ["Mo", 0.3124, 0.4746, 0.055], ["Te", 0.996, 0.1572, 0.0001], ["Te", 0.9968, 0.1587, 0.113], ["Mo", 0.4958, 0.84, 0.0557], ["Te", 0.1618, 0.4901, 0.989], ["Te", 0.1619, 0.4915, 0.1206], ["Mo", 0.4955, 0.343, 0.0557], ["Te", 0.1634, 0.9917, 0.9892], ["Te", 0.1619, 0.9909, 0.1207], ["Mo", 0.6808, 0.6581, 0.0554], ["Te", 0.3295, 0.3253, 0.9892], ["Te", 0.3287, 0.3253, 0.1213], ["Mo", 0.8132, 0.9737, 0.0565], ["Te", 0.4978, 0.6583, 0.9986], ["Te", 0.4965, 0.6569, 0.1123], ["Mo", 0.6785, 0.1572, 0.0556], ["Te", 0.3298, 0.8242, 0.9897], ["Te", 0.327, 0.8229, 0.1205], ["Mo", 0.8101, 0.4718, 0.0538], ["Te", 0.4957, 0.1608, 0.9998], ["Te", 0.4954, 0.1585, 0.1126], ["Mo", 0.9957, 0.8408, 0.0546], ["Te", 0.661, 0.4915, 0.9888], ["Te", 0.6638, 0.491, 0.121], ["Mo", 0.995, 0.3411, 0.0552], ["Te", 0.6633, 0.9895, 0.9908], ["Te", 0.6622, 0.9908, 0.1216], ["O", 0.4275, 0.2777, 0.8036], ["Zr", 0.0672, 0.9535, 0.745], ["Si", 0.5579, 0.8447, 0.4398], ["Zr", 0.7587, 0.9938, 0.8429], ["Si", 0.4105, 0.783, 0.3558], ["Si", 0.7728, 0.7262, 0.7256], ["O", 0.7416, 0.8186, 0.8411], ["Si", 0.0676, 0.8161, 0.2632], ["O", 0.7184, 0.5179, 0.5782], ["Zr", 0.6604, 0.5219, 0.6401], ["O", 0.5023, 0.4808, 0.388], ["O", 0.2833, 0.6747, 0.3841], ["O", 0.8197, 0.9998, 0.4003], ["Zr", 0.8718, 0.5325, 0.5529], ["O", 0.403, 0.2337, 0.7127], ["O", 0.3023, 0.067, 0.6072], ["O", 0.5113, 0.8865, 0.3925], ["Zr", 0.1774, 0.741, 0.5648], ["O", 0.6581, 0.4263, 0.7806], ["O", 0.3907, 0.1545, 0.5211], ["O", 0.4317, 0.7707, 0.4707], ["O", 0.1501, 0.8178, 0.6234], ["O", 0.3057, 0.6884, 0.5783], ["O", 0.0218, 0.3469, 0.7185], ["Si", 0.8842, 0.8406, 0.318], ["Zr", 0.2635, 0.6301, 0.458], ["Si", 0.3642, 0.4346, 0.5074], ["O", 0.7818, 0.8023, 0.549], ["O", 0.9867, 0.724, 0.5333], ["O", 0.7697, 0.6046, 0.6994], ["O", 0.6036, 0.7471, 0.4218], ["Zr", 0.668, 0.2445, 0.6209], ["O", 0.9782, 0.8958, 0.8079], ["O", 0.0669, 0.7647, 0.2107], ["O", 0.5298, 0.3099, 0.6324], ["O", 0.903, 0.5746, 0.3968], ["O", 0.294, 0.4975, 0.48], ["Zr", 0.0882, 0.6188, 0.3655], ["O", 0.8573, 0.7023, 0.8694], ["O", 0.8089, 0.3473, 0.5742], ["Zr", 0.5849, 0.6568, 0.364], ["Si", 0.3998, 0.1733, 0.7638], ["Si", 0.8176, 0.0378, 0.4544], ["O", 0.4723, 0.7057, 0.3326], ["O", 0.8721, 0.1862, 0.4605], ["O", 0.4123, 0.637, 0.6468], ["Si", 0.469, 0.96, 0.676], ["O", 0.7469, 0.4038, 0.6662], ["O", 0.1257, 0.5974, 0.7049], ["O", 0.5455, 0.5199, 0.84], ["O", 0.2671, 0.4759, 0.7069], ["O", 0.1566, 0.6812, 0.4948], ["O", 0.7796, 0.6886, 0.7801], ["Zr", 0.1114, 0.1238, 0.6192], ["O", 0.3691, 0.599, 0.8829], ["O", 0.8228, 0.1868, 0.6206], ["O", 0.3777, 0.473, 0.5628], ["O", 0.4156, 0.2613, 0.4383], ["Zr", 0.9482, 0.8906, 0.5191], ["Si", 0.7685, 0.4368, 0.3933], ["O", 0.4847, 0.4764, 0.7525], ["O", 0.2187, 0.7154, 0.7821], ["O", 0.6683, 0.9605, 0.4683], ["O", 0.9824, 0.8462, 0.3562], ["O", 0.3633, 0.8527, 0.3205], ["Si", 0.8464, 0.7777, 0.8249], ["O", 0.0645, 0.7013, 0.2982], ["O", 0.1237, 0.8119, 0.7357], ["O", 0.4698, 0.461, 0.6635], ["O", 0.8853, 0.4947, 0.4858], ["Zr", 0.6585, 0.1044, 0.7494], ["O", 0.2646, 0.0412, 0.7702], ["O", 0.142, 0.0059, 0.6719], ["O", 0.6452, 0.7291, 0.7166], ["O", 0.278, 0.2823, 0.5043], ["O", 0.1168, 0.2823, 0.5953], ["O", 0.9218, 0.1985, 0.3465], ["O", 0.5551, 0.7711, 0.5753], ["O", 0.0582, 0.0928, 0.3816], ["O", 0.7654, 0.2357, 0.2711], ["O", 0.1343, 0.4616, 0.6387], ["O", 0.8718, 0.0962, 0.8898], ["O", 0.499, 0.4735, 0.4816], ["O", 0.7559, 0.9368, 0.617], ["O", 0.5225, 0.0342, 0.9051], ["Zr", 0.3211, 0.9009, 0.7659], ["Zr", 0.9544, 0.165, 0.7312], ["O", 0.2719, 0.0235, 0.3725], ["O", 0.4661, 0.8732, 0.6342], ["O", 0.8129, 0.3336, 0.4073], ["O", 0.8273, 0.0889, 0.7836], ["Si", 0.8155, 0.0643, 0.6459], ["Zr", 0.2939, 0.4417, 0.6236], ["O", 0.0811, 0.509, 0.4239], ["Zr", 0.106, 0.9669, 0.4033], ["O", 0.4777, 0.9099, 0.7284], ["Zr", 0.0043, 0.6839, 0.4585], ["Si", 0.0987, 0.669, 0.7479], ["O", 0.4994, 0.1604, 0.3002], ["O", 0.0267, 0.3826, 0.5233], ["O", 0.7427, 0.7257, 0.3284], ["Zr", 0.3442, 0.006, 0.3168], ["O", 0.4578, 0.676, 0.7841], ["O", 0.7676, 0.2802, 0.7461], ["Si", 0.387, 0.0623, 0.5617], ["O", 0.9377, 0.8177, 0.2682], ["Si", 0.5187, 0.4109, 0.4335], ["O", 0.6798, 0.6895, 0.6269], ["O", 0.2848, 0.268, 0.642], ["Si", 0.5322, 0.4292, 0.7967], ["O", 0.9626, 0.1046, 0.66], ["O", 0.6627, 0.4349, 0.4285], ["Zr", 0.5193, 0.67, 0.8447], ["O", 0.1965, 0.943, 0.2738], ["O", 0.1907, 0.0572, 0.4656], ["O", 0.1276, 0.7691, 0.4074], ["O", 0.7286, 0.3906, 0.3403], ["O", 0.6304, 0.056, 0.8218], ["Zr", 0.461, 0.6038, 0.7216], ["Zr", 0.7893, 0.4539, 0.7359], ["Si", 0.315, 0.1836, 0.4809], ["O", 0.3139, 0.9164, 0.547], ["Zr", 0.9893, 0.3627, 0.5882], ["Zr", 0.9406, 0.367, 0.4615], ["O", 0.9751, 0.8297, 0.4548], ["O", 0.5305, 0.1195, 0.5807], ["Zr", 0.8462, 0.307, 0.3304], ["O", 0.8989, 0.8565, 0.7138], ["Si", 0.6937, 0.7974, 0.5914], ["O", 0.4923, 0.1143, 0.7636], ["Si", 0.5119, 0.9623, 0.8565], ["O", 0.0794, 0.1226, 0.7471], ["O", 0.767, 0.0587, 0.6996], ["O", 0.9561, 0.5753, 0.7641], ["O", 0.0009, 0.4716, 0.3235], ["O", 0.0577, 0.0068, 0.569], ["Si", 0.4351, 0.7425, 0.6073], ["Si", 0.4209, 0.3065, 0.6647], ["Si", 0.2254, 0.9544, 0.6458], ["O", 0.3344, 0.9583, 0.6821], ["O", 0.9014, 0.0005, 0.4865], ["O", 0.8852, 0.9739, 0.3161], ["O", 0.566, 0.8653, 0.8662], ["Si", 0.927, 0.0734, 0.36], ["O", 0.3808, 0.9129, 0.8311], ["O", 0.0258, 0.5543, 0.586], ["O", 0.5879, 0.1033, 0.6748], ["Si", 0.1365, 0.4734, 0.6958], ["H", 0.1463, 0.7752, 0.2002], ["H", 0.0192, 0.6196, 0.2829], ["H", 0.5566, 0.243, 0.3129], ["H", 0.6808, 0.2073, 0.2606], ["H", 0.4836, 0.0855, 0.9078], ["H", 0.9221, 0.123, 0.9182], ["H", 0.9097, 0.6651, 0.867], ["H", 0.2933, 0.6036, 0.8825]]}, "definitions": "The barrier for holes is the channel's valence edge less the insulator's, and that for electrons is the insulator's conduction edge less the channel's. By our own rule, the glass's valence edge passes over one filled level for every 20 anions, which in oxides usually puts it 0.2 to 0.7 eV under the highest, and with nitrogen can put it further. Its conduction edge passes over up to as many empty levels that are spread over fewer than ten atoms.", "run_times": ["r²SCAN and HSE06 on the channel in our DFT code, 2 runs (3 to 12 atoms): 17 to 235 s each on 16 vCPUs (AMD EPYC, Intel Xeon).", "melt, quench and vibrations of the glass with PET-MAD, 6 runs (108 atoms): 3,154 to 3,234 s each on 4 vCPUs (AMD EPYC).", "r²SCAN relaxation of the glass in our DFT code, 6 runs (108 atoms): 109 to 678 s each on 16 vCPUs (AMD EPYC, Intel Xeon).", "levels of the glass in our DFT code, once with HSE06 and twice with dielectric-dependent PBE0, 6 runs (108 atoms): 219 to 726 s each on 16 vCPUs (AMD EPYC, Intel Xeon).", "melt and quench of the film with PET-MAD, 16 runs (156 atoms): 1,976 to 2,989 s each on 4 vCPUs (AMD EPYC).", "relaxation of the sheet on the film with PET-MAD and D3, 16 runs (192 atoms): 530 to 849 s each on 4 vCPUs (AMD EPYC).", "r²SCAN+rVV10 relaxation of the stack in our DFT code, 16 runs (192 atoms): 101 to 195 s each on 16 vCPUs (AMD EPYC, Intel Xeon)."]}